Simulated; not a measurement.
{"formula": "C4H12Cu3Mo2N2O10", "space_group": "P-1", "property": "orbital make-up of the electronic states", "method": {"name": "r²SCAN+U+rVV10 (U = 2.7 eV on Mo), with Löwdin's projections of the states", "program": "our DFT code", "known_error": "In our tests on eleven compounds of Cr to Ni, VASP's U, which acts on other orbitals than our DFT code's, gave the d states 1 to 9 points more of the valence edge, in one made the lowest empty state another band's, and moved the d states' centre up by up to 0.4 eV and the anion's p down by up to 0.6 in the five where those were compared, while another choice of orbitals often changes a share by 10 to 60% of itself."}, "notes": ["Our DFT code projects the states on free atoms' orbitals, made orthogonal by Löwdin's method, and our own script averages over energy, so counts and shares are approximate.", "A shell's centre is the mean energy of the middle 80% of its filled states, over all its element's atoms, and its marks are the means around their 10% and 90% points. Its count includes its share of the bonds, so a formally empty shell has one too.", "Energies are from the valence-band top, and states are counted down to −12 eV. A shell may have gaps between its marks, so its centre is a mean and needn't be a level. Weight in a distant band can pull a mark far out, and the centre too.", "The U lowers the filled states of the shell that it acts on and raises the empty ones, so these figures depend on its size.", "The shares of the highest filled and the lowest empty state are means over any states that are degenerate with them. Those within 0.3 eV can differ, since a flatter band nearby can outweigh that state.", "The rest of the states lies in shells that aren't named, such as most elements' outer s, or in no orbital, as between the atoms. Most metals' empty p shells aren't projected on, so their neighbours' counts and shares take in part of that weight.", "The remaining notes are on the crystal's structure and ground state.", "r²SCAN binds monovalent Cu in oxides too weakly against divalent Cu and the metal, by about 0.1 eV for each Cu atom in our test against measurement. So it makes Cu₂O unstable against CuO and Cu, though the real one is stable.", "r²SCAN+U+rVV10 can choose the wrong magnetic order, or give one to a crystal that really has none."], "caution": "Some of these results are doubtful; see the notes after them.", "structure": {"cell": {"a": 5.643, "b": 5.658, "c": 9.355, "alpha": 95.13, "beta": 91.89, "gamma": 100.23}, "sites": [["N", "2i", 0.0943, 0.518, 0.6492], ["H", "2i", 0.0776, 0.824, 0.4379], ["H", "2i", 0.0923, 0.1934, 0.3231], ["H", "2i", 0.242, 0.2138, 0.5759], ["H", "2i", 0.2521, 0.637, 0.6386], ["H", "2i", 0.2904, 0.4033, 0.0953], ["H", "2i", 0.275, 0.4777, 0.3771], ["Cu", "1a", 0, 0, 0], ["Cu", "2i", 0.1253, 0.4631, 0.8569], ["Mo", "2i", 0.4692, 0.9451, 0.1843], ["C", "2i", 0.0906, 0.3002, 0.549], ["C", "2i", 0.1036, 0.3598, 0.3932], ["O", "2i", 0.1256, 0.3546, 0.0545], ["O", "2i", 0.141, 0.904, 0.168], ["O", "2i", 0.361, 0.8348, 0.9158], ["O", "2i", 0.427, 0.337, 0.8253], ["O", "2i", 0.4656, 0.929, 0.6412]], "relaxed_in": "r²SCAN+U+rVV10 (U = 2.7 eV on Mo)", "starting_structure": "a measured one from the Crystallography Open Database"}, "values": {"filled_shells": {"N 2p": {"electrons_per_atom": 3.8, "centre_eV": -5.88, "lower_mark_eV": -10.4, "upper_mark_eV": -1.8}, "H 1s": {"electrons_per_atom": 0.6, "centre_eV": -5.96, "lower_mark_eV": -10.4, "upper_mark_eV": -3.3}, "Cu 3d": {"electrons_per_atom": 9.2, "centre_eV": -2.26, "lower_mark_eV": -4.9, "upper_mark_eV": -0.8}, "Mo 4d": {"electrons_per_atom": 3.4, "centre_eV": -5.0, "lower_mark_eV": -6.2, "upper_mark_eV": -3.0}, "C 2p": {"electrons_per_atom": 2.9, "centre_eV": -5.61, "lower_mark_eV": -8.9, "upper_mark_eV": -3.0}, "O 2p": {"electrons_per_atom": 4.9, "centre_eV": -3.74, "lower_mark_eV": -6.4, "upper_mark_eV": -1.5}}, "shares_within_0.3_eV_of_the_valence_band_top_percent": {"Cu 3d": 61, "O 2p": 27, "N 2p": 4, "Mo 4d": 2, "C 2p": 1, "the rest": 5}, "shares_within_0.3_eV_of_the_conduction_band_bottom_percent": {"Cu 3d": 60, "O 2p": 22, "N 2p": 6, "Mo 4d": 4, "C 2p": 1, "H 1s": 1, "the rest": 6}, "shares_of_the_highest_filled_state_percent": {"Cu 3d": 59, "O 2p": 31, "N 2p": 3, "Mo 4d": 2, "C 2p": 1, "the rest": 4}, "shares_of_the_lowest_empty_state_percent": {"Cu 3d": 63, "O 2p": 24, "Mo 4d": 5, "N 2p": 2, "C 2p": 1, "the rest": 6}}, "ground_state": {"method": "r²SCAN+U+rVV10", "program": "our DFT code", "energy_above_hull_meV_per_atom": 199, "magnetic_order": "antiferromagnetic"}, "notes_on_the_results": {"notes": ["What a shell has below the lowest energy that is counted, as in the 2s bands of N, O and F, is left out, so its count can be short. That limit may run through a band here, so the marks and centres of N 2p and H 1s may depend on it.", "The remaining notes are on the crystal's structure and ground state.", "The crystal has moments on Cu, which has no U, and in our tests on such compounds the gap in r²SCAN+U+rVV10 was typically a third of HSE06's."]}, "run_times": {"this_property": ["Our DFT code, r²SCAN+U+rVV10 single point with density of states (66 atoms, 45 k-points, 300-point k-mesh for the density of states, spin-polarised): 4.5 min on 16 vCPUs (AMD EPYC)."]}}